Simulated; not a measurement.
{"formula": "MoS2", "space_group": "P6_3/mmc", "property": "a dopant's or impurity's charge states, levels and formation energy", "of": {"defect": "interstitial C"}, "series": ["Guests between the atoms in MoS2 (P6_3/mmc)", "C between the atoms in different crystals"], "results": {"r²SCAN+rVV10": {"method": {"name": "r²SCAN+rVV10 supercell at one k-point, searched from several starting structures in PBEsol, corrected for its size, and set against HSE06's band edges, with the energies of the states that are stable or nearly so from a larger supercell of 114 atoms at four k-points", "program": "VASP 6.6.1 for the supercells and the alignment of the band edges, and our DFT code for the host's permittivities, gap in HSE06 and competing phases, with our own scripts for the search, the relaxations and the size correction", "known_error": "As it's run here, against 10 measured levels of interstitials (all in Si or Ge), this method was 0.08 eV off on average, or 7% of the gap (18% at worst), where guessing mid-gap is 27% off. Any that it didn't find in the gap (2) count as at its edge. That passed our mark. The tests of the method as it's run here weren't blind: the calculation, and our rules for which values count, were refined after results on those cases had been seen, though nothing was fitted to them. Formation energies were checked only for 8 interstitial 3d metals in Si, and were 0.43 eV (16%) from measured ones on average, and mostly too low.", "formation_energies": "They are VASP's, all raised by 0.03 eV, which is our DFT code's difference from it on single points at a charge of −1, each with its own elements. That is because VASP's PAW files here are lighter."}, "values": {"host_band_gap_in_HSE06_eV": 1.48, "stable_charges": [0, -1, -2], "transition_levels": [{"charges": "0/-1", "above_valence_band_eV": 0.67, "below_conduction_band_eV": 0.81}, {"charges": "-1/-2", "above_valence_band_eV": 1.14, "below_conduction_band_eV": 0.34}], "formation_energy_with_fermi_level_at_valence_band_top_eV": {"+2": 4.42, "+1": 4.06, "0": 3.73, "-1": 4.4, "-2": 5.54}, "formation_energy_with_fermi_level_in_mid_gap_eV": 3.66, "growth_for_these_energies": {"favours_the_defect": "most", "chemical_potentials_from_elements_at_0_K_eV": {"C": 0.0}, "in_equilibrium_with": ["elemental C"]}, "unpaired_electrons": {"0": null, "-1": 1, "-2": 0}}, "bader_charges": {"method": "Bader's partition of r²SCAN+rVV10's density in our DFT code, on VASP's structures and spins, in units of e. They are usually much smaller than formal charges.", "by_the_cell's_charge": {"0": {"guest": -1.02, "nearest_neighbours": [{"element": "S", "count": 1, "mean_charge": 0.19, "in_the_perfect_crystal": -0.66}]}, "−1": {"guest": -1.05, "nearest_neighbours": [{"element": "S", "count": 1, "mean_charge": 0.13, "in_the_perfect_crystal": -0.66}]}, "−2": {"guest": -1.04, "nearest_neighbours": [{"element": "S", "count": 1, "mean_charge": -0.06, "in_the_perfect_crystal": -0.66}]}}}, "second_code": {"method": "Our DFT code repeated the stable states in r²SCAN+rVV10 as single points on VASP's structures and spins, with its own PAW files and its own energies of the elements. It then searched each for a lower electronic state, with the spin free and the atoms held. The structures, the band edges, any change in a larger supercell and any hydrogen-like estimate are taken from the first calculation, so those aren't checked.", "levels_above_valence_band": {"(0/−1)": {"VASP_eV": 0.67, "dft_eV": 0.67, "difference_as_percent_of_the_gap": -0.1}, "(−1/−2)": {"VASP_eV": 1.14, "dft_eV": 1.11, "difference_as_percent_of_the_gap": -1.9}}, "formation_energy_from_the_elements_in_mid_gap": {"VASP_eV": 3.63, "dft_eV": 3.66, "difference_as_percent": 0.8}, "search_by_charge": {"0": "It found no state more than 0.05 eV lower.", "−1": "It found no state more than 0.05 eV lower.", "−2": "It found no state more than 0.05 eV lower."}}, "g0w0": {"method": "Our DFT code ran G₀W₀ from r²SCAN, without spin–orbit coupling, on the host's own cell, with a k-mesh of 5×5×2, and on the defect's closed shells, with the supercell's 54 sites and one k-point. A closed shell's quasiparticle gives the level with the atoms held, and our own code corrects that for the cell's size, taking its charge as a point. It also adds the change that treating the layers as dielectric slabs makes to r²SCAN+rVV10's level in that cell. VASP's energy of the relaxation that follows is added where an electron leaves, and subtracted where one arrives. A level that takes several electrons at once is the mean of its steps. These levels weren't converged in the cell's size or checked against measurements, and a d or f level can depend strongly on the functional from which G₀W₀ starts.", "host's_gap_eV": 1.41, "levels": {"(0/−1)": {"r²SCAN+rVV10's_level_as_percent_of_HSE06's_gap": 45, "G₀W₀'s_level_above_its_valence_band_eV": 0.67, "as_percent_of_its_gap": 47, "steps": [{"from_charge": 0, "to_charge": -1, "G₀W₀'s_level_with_the_atoms_held_eV": 1.15, "r²SCAN+rVV10's_relaxation_energy_eV": 0.45, "change_in_a_larger_supercell_eV": -0.03}]}, "(−1/−2)": {"r²SCAN+rVV10's_level_as_percent_of_HSE06's_gap": 77, "G₀W₀'s_level_above_its_valence_band_eV": 1.23, "as_percent_of_its_gap": 87, "steps": [{"from_charge": -2, "to_charge": -1, "G₀W₀'s_level_with_the_atoms_held_eV": 1.24, "r²SCAN+rVV10's_relaxation_energy_eV": 0.08, "change_in_a_larger_supercell_eV": -0.09}]}}}}, "HSE06": {"method": {"name": "HSE06 supercell at one k-point, with the atoms relaxed from where r²SCAN+rVV10 left them after a search in PBEsol, and corrected for its size, with r²SCAN+rVV10's changes of energy in a larger supercell of 114 atoms at four k-points", "program": "Our DFT code, after the semilocal runs in VASP 6.6.1, with our own scripts for the search, the relaxations and the size correction", "known_error": "As it's run here, against 9 measured levels of interstitials (all in Si or Ge), this method was 0.13 eV off on average, or 12% of the gap (28% at worst), where guessing mid-gap is 26% off. Any that it didn't find in the gap (2) count as at its edge. That missed our pass mark, since it lacked over a fifth of the levels. It gave no value for 1 more. The tests of the method as it's run here weren't blind: the calculation, and our rules for which values count, were refined after results on those cases had been seen, though nothing was fitted to them."}, "values": {"host_band_gap_eV": 1.35, "stable_charges": [0, -1, -2], "transition_levels": [{"charges": "0/-1", "above_valence_band_eV": 0.68, "below_conduction_band_eV": 0.67}, {"charges": "-1/-2", "above_valence_band_eV": 1.13, "below_conduction_band_eV": 0.22}], "capture_of_a_carrier": {"check_of_the_relaxation_energy": {"method": "r²SCAN+rVV10 in VASP, on its own structures, corrected for each cell's size", "in_the_first_supercell_at_one_k_point_eV": 0.41, "in_114_atoms_with_four_k_points_eV": 0.41}, "charge_before": -1, "captures": "hole", "zero_phonon_line_eV": 0.68, "relaxation_energy_eV": 0.57, "mean_phonon_energy_meV": 27, "huang_rhys_factor": 20.9, "classical_barrier_to_nonradiative_capture_eV": 0.01, "emission_peak_if_radiative_eV": null, "emission_width_at_300_K_eV": null}}}, "DD-RSH-CAM": {"method": {"name": "DD-RSH-CAM supercell at one k-point, with the atoms relaxed from where r²SCAN+rVV10 left them after a search in PBEsol, and corrected for its size, with r²SCAN+rVV10's changes of energy in a larger supercell of 114 atoms at four k-points", "program": "Our DFT code, after the semilocal runs in VASP 6.6.1, with our own scripts for the search, the relaxations and the size correction", "known_error": "As it's run here, against 9 measured levels of interstitials (all in Si or Ge), this method was 0.23 eV off on average, or 20% of the gap (54% at worst), and mostly too high, where guessing mid-gap is 26% off. Any that it didn't find in the gap (2) count as at its edge. That missed our pass mark, since it lacked over a fifth of the levels. It gave no value for 1 more. The tests of the method as it's run here weren't blind: the calculation, and our rules for which values count, were refined after results on those cases had been seen, though nothing was fitted to them."}, "values": {"host_band_gap_eV": 1.38, "stable_charges": [0, -1, -2], "transition_levels": [{"charges": "0/-1", "above_valence_band_eV": 0.69, "below_conduction_band_eV": 0.69}, {"charges": "-1/-2", "above_valence_band_eV": 1.1, "below_conduction_band_eV": 0.27}], "capture_of_a_carrier": {"check_of_the_relaxation_energy": {"method": "r²SCAN+rVV10 in VASP, on its own structures, corrected for each cell's size", "in_the_first_supercell_at_one_k_point_eV": 0.45, "in_114_atoms_with_four_k_points_eV": 0.47}, "charge_before": 0, "captures": "electron", "zero_phonon_line_eV": 0.69, "relaxation_energy_eV": 0.42, "mean_phonon_energy_meV": 25, "huang_rhys_factor": 16.7, "classical_barrier_to_nonradiative_capture_eV": 0.04, "emission_peak_if_radiative_eV": null, "emission_width_at_300_K_eV": null}}}}, "formation_energy_from_the_elements_in_mid_gap": {"about": "The guest comes from its element at 0 K, and any atom that it replaces returns to its own, so no compound limits their chemical potentials. The Fermi level is in the middle of HSE06's gap, and each method has its own lowest charge there. The elements have r²SCAN's structures and magnetic orders in each method, but for weak moments and moves worth under 0.05 eV, and any change that r²SCAN found in a larger supercell is added in each. Unless it's noted otherwise, the r²SCAN and rev-vdW-DF2 values are VASP's, shifted by our DFT code's difference from it on single points in r²SCAN. The HSE06 value comes from the same code and supercells as its levels, with no dispersion forces. The rev-vdW-DF2 value comes from single points in VASP on r²SCAN's structures and spins, at each charge within 0.5 eV of the lowest in r²SCAN. HSE06's and rev-vdW-DF2's formation energies haven't been checked against measurements. The charge in mid-gap is −1 in r²SCAN+rVV10, 0 in HSE06, −1 in rev-vdW-DF2.", "r²SCAN+rVV10": {"program": "VASP, shifted towards our DFT code", "charge": -1, "energy_eV": 3.66}, "HSE06": {"program": "our DFT code", "charge": 0, "energy_eV": 3.91, "by_charge_with_fermi_level_at_valence_band_top_eV": {"0": 3.91, "−1": 4.59, "−2": 5.72}}, "rev-vdW-DF2": {"program": "VASP, shifted towards our DFT code", "charge": -1, "energy_eV": 3.47}, "agreement": {"on_the_sign": "they agree", "spread_eV": 0.44, "spread_as_percent_of_the_mean_size": 12}}, "explaining_quantities": {"about": "These are for the first supercell, and the charges that came out stable, except those whose energy is only an estimate. Each functional relaxes from the last one's structure, and stops once it's predicted to gain under 8 meV more (16 in r²SCAN, after its first step), so distances may be a few hundredths of an Å off its own minimum, or still the last one's. One k-point can split bonds that should be equal, by as much as 6% for a soft centre in a narrow gap, and so a splitting of that size doesn't show a real distortion. A guest's move off its site may be false too. Orbitals are Kohn–Sham ones at the supercell's one k-point, which misses the band edges, and count from that functional's own valence-band top with no correction for the cell's charge, so they aren't transition levels. The nearest atoms needn't all be bonded.", "host_band_edges_on_r²SCAN+rVV10's_structure_with_the_mean_potentials_aligned": {"r²SCAN+rVV10": {"valence_band_top_eV": 0.0, "conduction_band_bottom_eV": 1.02}, "HSE06": {"valence_band_top_eV": -0.29, "conduction_band_bottom_eV": 1.19}}, "host_static_permittivity_in_r²SCAN_principal_values": [5.8, 14.8, 14.8], "r²SCAN+rVV10": {"moments_and_shares": "within VASP's atomic spheres", "by_charge": {"0": {"is_settled": false, "no_atom_moved_in_this_functional": true, "nearest_atoms_Å": {"S": [1.66], "Mo": [2.07, 2.08, 2.22]}, "largest_move_of_a_host_atom_Å": 1.01, "the_cell's_moment_μB": 0, "highest_filled_orbital": {"eV": -0.26, "percent_on_the_guest": 4}, "lowest_empty_orbital": {"eV": 0.74, "percent_on_the_guest": 4}}, "-1": {"nearest_atoms_Å": {"S": [1.66], "Mo": [2.11, 2.12, 2.17]}, "largest_move_of_a_host_atom_Å": 1.02, "the_cell's_moment_μB": 1, "moment_on_the_guest_μB": 0.01, "highest_filled_orbital": {"eV": 0.22, "percent_on_the_guest": 4}, "lowest_empty_orbital": {"eV": 0.79, "percent_on_the_guest": 2}}, "-2": {"nearest_atoms_Å": {"S": [1.68], "Mo": [2.13, 2.14, 2.14]}, "largest_move_of_a_host_atom_Å": 1.04, "the_cell's_moment_μB": 0, "highest_filled_orbital": {"eV": 0.54, "percent_on_the_guest": 2}, "lowest_empty_orbital": {"eV": 1.29, "percent_on_the_guest": 0}}}}, "HSE06": {"moments_and_shares": "Hirshfeld's and Voronoi's, in our DFT code", "by_charge": {"0": {"no_atom_moved_in_this_functional": true, "nearest_atoms_Å": {"S": [1.64], "Mo": [2.07, 2.08, 2.22]}, "largest_move_of_a_host_atom_Å": 1.01, "the_cell's_moment_μB": 0, "highest_filled_orbital": {"eV": -0.37, "percent_on_the_guest": 3}, "lowest_empty_orbital": {"eV": 1.23, "percent_on_the_guest": 6}}, "-1": {"nearest_atoms_Å": {"S": [1.64], "Mo": [2.11, 2.12, 2.16]}, "largest_move_of_a_host_atom_Å": 1.01, "the_cell's_moment_μB": 1, "moment_on_the_guest_μB": 0.04, "highest_filled_orbital": {"eV": 0.18, "percent_on_the_guest": 7}, "lowest_empty_orbital": {"eV": 1.32, "percent_on_the_guest": 5}}, "-2": {"nearest_atoms_Å": {"S": [1.66], "Mo": [2.13, 2.14, 2.14]}, "largest_move_of_a_host_atom_Å": 1.04, "the_cell's_moment_μB": 0, "highest_filled_orbital": {"eV": 0.6, "percent_on_the_guest": 6}, "lowest_empty_orbital": {"eV": 1.65, "percent_on_the_guest": 0}}}}, "DD-RSH-CAM": {"moments_and_shares": "Hirshfeld's and Voronoi's, in our DFT code", "by_charge": {"0": {"no_atom_moved_in_this_functional": true, "nearest_atoms_Å": {"S": [1.64], "Mo": [2.07, 2.08, 2.22]}, "largest_move_of_a_host_atom_Å": 1.01, "the_cell's_moment_μB": 0, "highest_filled_orbital": {"eV": -0.33, "percent_on_the_guest": 6}, "lowest_empty_orbital": {"eV": 1.23, "percent_on_the_guest": 6}}, "-1": {"nearest_atoms_Å": {"S": [1.64], "Mo": [2.11, 2.12, 2.16]}, "largest_move_of_a_host_atom_Å": 1.01, "the_cell's_moment_μB": 1, "moment_on_the_guest_μB": 0.03, "highest_filled_orbital": {"eV": 0.21, "percent_on_the_guest": 7}, "lowest_empty_orbital": {"eV": 1.28, "percent_on_the_guest": 5}}, "-2": {"nearest_atoms_Å": {"S": [1.66], "Mo": [2.13, 2.14, 2.14]}, "largest_move_of_a_host_atom_Å": 1.04, "the_cell's_moment_μB": 0, "highest_filled_orbital": {"eV": 0.58, "percent_on_the_guest": 6}, "lowest_empty_orbital": {"eV": 1.66, "percent_on_the_guest": 0}}}}}, "structure": {"host": {"relaxed_in": "r²SCAN+rVV10", "relaxed_by": "our DFT code", "cell": {"a": 3.173, "c": 12.436}, "sites": [["Mo", "2c", "1/3", "2/3", 0.25], ["S", "4f", "1/3", "2/3", 0.6249]], "starting_structure": "a measured one from the Crystallography Open Database"}, "defect_in_r²SCAN+rVV10": {"supercell_vectors_Å": [[9.52, 0.0, 0.0], [4.76, 8.244, 0.0], [0.0, 0.0, 12.436]], "the_16_nearest_atoms_from_the_guest_by_charge_Å": {"0, not settled": [["S", 0.01, 0.84, -1.43], ["Mo", -1.58, -0.7, 1.14], ["Mo", 1.59, -0.71, 1.14], ["Mo", 0.01, 2.01, 0.93], ["S", 0.01, 0.26, 2.67], ["S", -1.56, -2.48, -0.48], ["S", 1.57, -2.48, -0.49], ["S", 3.12, 0.21, -0.49], ["S", -3.13, 0.2, -0.48], ["S", -1.64, 3.02, -0.53], ["S", 1.65, 3.03, -0.52], ["Mo", 0.01, -3.44, 1.06], ["Mo", -3.17, 2.06, 1.03], ["Mo", 3.18, 2.07, 1.03], ["S", -1.59, -2.56, 2.64], ["S", 1.6, -2.57, 2.64]], "-1": [["S", 0.01, 0.25, -1.64], ["Mo", -1.57, -0.85, 1.14], ["Mo", 1.58, -0.85, 1.14], ["Mo", 0.01, 1.86, 1.11], ["S", 0.0, 0.06, 2.72], ["S", -1.57, -2.65, -0.48], ["S", 1.58, -2.65, -0.48], ["S", -3.13, 0.04, -0.48], ["S", 3.13, 0.04, -0.48], ["S", -1.57, 2.78, -0.49], ["S", 1.57, 2.79, -0.49], ["Mo", 0.01, -3.61, 1.05], ["Mo", -3.17, 1.88, 1.05], ["Mo", 3.18, 1.89, 1.05], ["S", -1.58, -2.72, 2.63], ["S", 1.59, -2.72, 2.63]], "-2": [["S", 0.01, 0.0, -1.68], ["Mo", -1.56, -0.9, 1.14], ["Mo", 0.0, 1.81, 1.14], ["Mo", 1.57, -0.9, 1.14], ["S", 0.0, 0.0, 2.73], ["S", -1.55, 2.71, -0.48], ["S", 1.55, 2.71, -0.48], ["S", -3.12, -0.02, -0.48], ["S", 3.12, -0.01, -0.48], ["S", 1.57, -2.7, -0.48], ["S", -1.57, -2.7, -0.49], ["Mo", -3.17, 1.83, 1.05], ["Mo", 0.0, -3.66, 1.05], ["Mo", 3.18, 1.83, 1.04], ["S", -1.61, 2.76, 2.62], ["S", -3.2, 0.01, 2.62]]}}}, "notes": {"on all the methods": ["Charges from +4 to −2 were calculated, in a supercell of 54 atoms whose images lie 9.5 Å apart. There, at one mean-value k-point, away from Γ, VASP relaxed 92 defect structures with PBEsol, and then, with r²SCAN+rVV10, the best at each charge that the defect held. A relaxation stops, often at its first step in the second functional, once it is predicted to gain under 4 meV more in the first or 8 meV in the second (16 after its first step), and that gain is counted. One that runs out of steps may have up to 50 meV left. The size correction (after Kumagai and Oba) uses a static permittivity of 5.8 to 14.8 by axis. That correction takes the crystal as uniform, and served for the search's comparisons of sites, structures and spins in PBEsol and r²SCAN+rVV10, and for relaxation energies. For the formation energies and levels it was then replaced, in each functional and supercell, by a like correction for a Gaussian charge in a stack of dielectric slabs, one for each layer, with 0.7 Å of vacuum between them and the same overall permittivities. That includes a dipole across the nearest gap between layers, whose size was matched to the far atoms' potentials. None of the tests against measurements used the slabs. Of the structures in PBEsol, 48 began from random places, at charges of +1, 0, −1 and −2, and one of these came to no usable end. Where PBEsol left other forms near the best there, the lowest few were relaxed in r²SCAN+rVV10 too. Last, two in PBEsol began from the best structure of a nearby charge. That stage found no clearly lower state that is counted.", "Only its likeliest places and some random ones were calculated, so a lower one may have been missed.", "A guest that takes a host atom's site, and leaves that atom between the others, can count as this defect too, but the search often misses such forms. The values aren't compared with those of the two as separate defects, which may cost less.", "Only the nearest neighbours are listed, so longer bonds may be left out.", "Every value leaves out spin–orbit coupling, which in r²SCAN+rVV10 hardly changes the host's gap.", "The host was relaxed with its symmetry kept. On a coarser k-mesh that both codes took, VASP's gap with the supercell's PAW files differs from our DFT code's in HSE06 by +0.013 eV (+0.9%), and in DD-RSH-CAM by +0.011 eV (+0.7%).", "DD-RSH-CAM's share of exact exchange comes from the electronic permittivity in r²SCAN, and wasn't made self-consistent. Fitted to the screening in the random-phase approximation on r²SCAN's bands, its inverse range is 1.39 Å⁻¹.", "The search can still miss a lower structure. In 91 settled defects of a random sample, twelve further random starting structures at each charge that they held lowered the least energy at some Fermi level by over 0.1 eV in 11, in r²SCAN's first supercell. The median of those falls was 0.4 eV (17% of the gap), and the largest 1.9 eV. Counting unstable charges too, 27 of 424 states fell by over 0.1 eV. This record's values include no such further random structures.", "To scale any error here, 0.1 eV is 6.8% of this crystal's gap in HSE06. The tests and other runs of ours that the methods' notes cite mostly used earlier builds of the programs."], "on r²SCAN+rVV10": ["Aligned by the mean electrostatic potential, HSE06's valence-band top lies 0.29 eV below r²SCAN+rVV10's, and its conduction-band bottom 0.17 eV above r²SCAN+rVV10's, whose gap is 1.02 eV with the supercell's settings. Unless it is said below, a deep level stays put while those edges move, so its depth changes by that edge's shift.", "With r²SCAN+rVV10, VASP also relaxed the states that are stable or nearly so in a larger supercell, of 114 atoms whose images lie 13.8 Å apart, and corrected them likewise. That changed their energies by −0.08 eV at +1, −0.03 eV at 0, −0.06 eV at −1 and −0.15 eV at −2. In that cell they and the perfect crystal were last relaxed with four k-points in place of one, which by itself changed their energies by up to 0.01 eV, except that a state with a trapped or a widely spread carrier kept one, and takes that change from a state without it. The results include those changes, while the structures and the relaxation that follows a capture are the first cell's. Any other charge takes the change of the nearest one that was repeated. Counting from the valence-band top, the first cell alone gave (0/−1) at 0.70 eV; (−1/−2) at 1.23 eV.", "No positive state was found to be stable in the gap (though the crossing (+1/0) lies only 0.33 eV inside the valence band).", "At a charge of 0, it has 1 S at 1.66 Å, and one S atom has moved 1.0 Å away from it. At a charge of −1, with one unpaired electron and 70% of the atoms' spin on one S and one Mo, it has 1 S at 1.66 Å, and one S atom has moved 1.0 Å away from it. At a charge of −2, it has 1 S at 1.68 Å, and one S atom has moved 1.0 Å away from it.", "At a charge of +2 it or the atoms near it can rearrange, but the best such structure that was found misses being stable by 0.68 eV where it comes nearest: it has 1 S at 1.60 Å and 1 Mo at 1.95 Å, and one S atom has moved 1.0 Å away from it.", "At a charge of 0 the defect can capture an electron from the conduction-band bottom, which frees 0.81 eV. The atoms then move, by 3.7 amu^½ Å in mass-weighted distance, and give 0.45 eV to phonons, so the emission peaks at 0.36 eV. By the forces that set off that motion, the phonons' mean energy is 23 meV, and so the Huang–Rhys factor is 20. That makes the band 0.24 eV wide at half its height in the cold, and 0.37 eV at 300 K. The two states' parabolas cross 0.07 eV up, which is the classical barrier to capture without light. Any error in HSE06's gap passes into these energies. Stiff modes rule the phonons' mean energy, so the Huang–Rhys factor is a lower bound. By these energies so much of what the capture frees goes to phonons that it would hardly give light, so its peak and width are only for information. In our tests of an earlier version of this method in GaN, emission peaks were 0.15 to 0.9 eV too low, or 4 to 26% of its gap.", "Each layer's mean position in its plane was held, since in a supercell one defect can make whole layers slide, as it couldn't in a large crystal. The spin isn't settled, since in the first supercell, with two unpaired electrons the charge of 0 lies only about 0.11 eV higher than with none.", "At a charge of +1, where it isn't stable, the last carriers may be the band's own, which only so small a cell holds near the defect.", "The chemical potentials rest on energies at 0 K in r²SCAN+rVV10, by our DFT code, of the elements, the host and any competing phases, each relaxed within its symmetry and searched for lower magnetic states in small cells. Those phases were picked from lists of known and predicted crystals by earlier calculations and learned potentials' estimates, so one may have been missed. Unmeasured cells that seem to be only the host with a little of the guest weren't counted."], "on HSE06": ["Our DFT code then relaxed the perfect cell and six of the defect's structures in HSE06, on the same lattice but without dispersion forces. The perfect cell's atoms moved by up to 0.02 Å, which gained 0.14 eV, and the defect's structures were given the same moves beforehand. The valence-band top and the gap of 1.35 eV are HSE06's by our DFT code for the crystal's own cell, whose atoms were relaxed likewise, but on a k-mesh and with its symmetry kept. That narrowed the gap by 0.13 eV.", "At each structure's end our DFT code searched for a lower electronic state, with the net spin free. The atoms were held in that search, so it can miss a state that is lower only once they have moved. For the states that count it found none more than 0.03 eV lower.", "With r²SCAN+rVV10, VASP also relaxed the states that are stable or nearly so in a larger supercell, of 114 atoms whose images lie 13.8 Å apart, and corrected them likewise. That changed their energies by −0.08 eV at +1, −0.03 eV at 0, −0.06 eV at −1 and −0.15 eV at −2. In that cell they and the perfect crystal were last relaxed with four k-points in place of one, which by itself changed their energies by up to 0.01 eV, except that a state with a trapped or a widely spread carrier kept one, and takes that change from a state without it. HSE06 wasn't run in that cell, and its energies at those charges are given the same changes. Any other charge takes the change of the nearest one that was repeated.", "As the Fermi level rises through the gap, the defect's charge goes from 0 to −1, then −2. (0/−1) lies 0.68 eV above the valence-band top and 0.67 eV below the conduction-band bottom. (−1/−2) lies 1.13 eV above the valence-band top and 0.22 eV below the conduction-band bottom. No positive state was found to be stable in the gap (though the crossing (+1/0) lies only 0.24 eV inside the valence band).", "Counting from the valence-band top, the study from r²SCAN+rVV10's energies, in HSE06's gap of 1.48 eV on r²SCAN's structure, has (0/−1) at 0.67 eV; (−1/−2) at 1.14 eV.", "At a charge of 0, it has 1 S at 1.64 Å, and one S atom has moved 1.0 Å away from it. At a charge of −1, with one unpaired electron and 68% of the atoms' spin on one S and one Mo, it has 1 S at 1.64 Å, and one S atom has moved 1.0 Å away from it. At a charge of −2, it has 1 S at 1.66 Å, and one S atom has moved 1.0 Å away from it.", "The defect's own relaxation in HSE06 gained 0.02 eV at +2, 0.02 eV at +1, 0.00 eV at 0, 0.00 eV at −1 and 0.00 eV at −2.", "At a charge of −1 the defect can capture a hole from the valence-band top, which frees 0.68 eV. The atoms then move, by 3.7 amu^½ Å in mass-weighted distance, and give 0.57 eV to phonons, so the emission peaks at 0.11 eV. By the forces that set off that motion, the phonons' mean energy is 27 meV, and so the Huang–Rhys factor is 21. That makes the band 0.29 eV wide at half its height in the cold, and 0.42 eV at 300 K. The two states' parabolas cross 0.01 eV up, which is the classical barrier to capture without light. Any error in HSE06's gap passes into these energies. Stiff modes rule the phonons' mean energy, so the Huang–Rhys factor is a lower bound. By these energies so much of what the capture frees goes to phonons that it would hardly give light, so its peak and width are only for information. This hybrid's light, as it's calculated here, wasn't checked against measurement.", "Each layer's mean position in its plane was held, since in a supercell one defect can make whole layers slide, as it couldn't in a large crystal. That near the conduction-band bottom, and at so high a charge, (−1/−2) may not lie in the gap at all, given the error of the correction for the cell's size.", "The search can miss holes that are trapped on separate anions, and the hybrid was given a further start for them only where its notes say so, on one choice of atoms. So a state with several holes may lie lower than any here, by some tenths of an eV or more, which would move or add levels on the valence band's side."], "on DD-RSH-CAM": ["Our DFT code then relaxed the perfect cell and six of the defect's structures in DD-RSH-CAM, on the same lattice but without dispersion forces. The perfect cell's atoms moved by up to 0.02 Å, which gained 0.14 eV, and the defect's structures were given the same moves beforehand. The valence-band top and the gap of 1.38 eV are DD-RSH-CAM's by our DFT code for the crystal's own cell, whose atoms were relaxed likewise, but on a k-mesh and with its symmetry kept. That narrowed the gap by 0.11 eV. DD-RSH-CAM's share of exact exchange falls from 100% at short range to 8% at long range, which is the inverse of the crystal's electronic permittivity, and is half way between at 0.3 Å. Where a band edge is made of d levels whose shell isn't full, DD-RSH-CAM's gap can be far too wide: by 1 to 3 eV in the monoxides from MnO to NiO (Liu et al., 2020, J. Phys.: Condens. Matter 32, 015502). In our tests it is 0.7 eV too wide in TiO₂, whose shell is empty, and in LiCoO₂, whose cobalt has no moment, it is 6.5 eV where HSE06 gives 4.2.", "At each structure's end our DFT code searched for a lower electronic state, with the net spin free. The atoms were held in that search, so it can miss a state that is lower only once they have moved. For the states that count it found none more than 0.03 eV lower.", "With r²SCAN+rVV10, VASP also relaxed the states that are stable or nearly so in a larger supercell, of 114 atoms whose images lie 13.8 Å apart, and corrected them likewise. That changed their energies by −0.08 eV at +1, −0.03 eV at 0, −0.06 eV at −1 and −0.15 eV at −2. In that cell they and the perfect crystal were last relaxed with four k-points in place of one, which by itself changed their energies by up to 0.01 eV, except that a state with a trapped or a widely spread carrier kept one, and takes that change from a state without it. DD-RSH-CAM wasn't run in that cell, and its energies at those charges are given the same changes. Any other charge takes the change of the nearest one that was repeated.", "As the Fermi level rises through the gap, the defect's charge goes from 0 to −1, then −2. (0/−1) lies 0.69 eV above the valence-band top and 0.69 eV below the conduction-band bottom. (−1/−2) lies 1.10 eV above the valence-band top and 0.27 eV below the conduction-band bottom. No positive state was found to be stable in the gap (though the crossing (+1/0) lies only 0.19 eV inside the valence band).", "Counting from the valence-band top, the study from r²SCAN+rVV10's energies, in HSE06's gap of 1.5 eV, has (0/−1) at 0.67 eV; (−1/−2) at 1.14 eV. That puts (0/−1) 0.81 eV and (−1/−2) 0.34 eV below HSE06's conduction-band bottom.", "At a charge of 0, it has 1 S at 1.64 Å, and one S atom has moved 1.0 Å away from it. At a charge of −1, with one unpaired electron and 67% of the atoms' spin on one S and one Mo, it has 1 S at 1.64 Å, and one S atom has moved 1.0 Å away from it. At a charge of −2, it has 1 S at 1.66 Å, and one S atom has moved 1.0 Å away from it.", "The defect's own relaxation in DD-RSH-CAM gained 0.01 eV at +2, 0.01 eV at +1, 0.00 eV at 0, 0.00 eV at −1 and 0.00 eV at −2.", "At a charge of 0 the defect can capture an electron from the conduction-band bottom, which frees 0.69 eV. The atoms then move, by 3.7 amu^½ Å in mass-weighted distance, and give 0.42 eV to phonons, so the emission peaks at 0.27 eV. By the forces that set off that motion, the phonons' mean energy is 25 meV, and so the Huang–Rhys factor is 17. That makes the band 0.24 eV wide at half its height in the cold, and 0.36 eV at 300 K. The two states' parabolas cross 0.04 eV up, which is the classical barrier to capture without light. Any error in DD-RSH-CAM's gap passes into these energies. Stiff modes rule the phonons' mean energy, so the Huang–Rhys factor is a lower bound. By these energies so much of what the capture frees goes to phonons that it would hardly give light, so its peak and width are only for information. This hybrid's light, as it's calculated here, wasn't checked against measurement.", "Each layer's mean position in its plane was held, since in a supercell one defect can make whole layers slide, as it couldn't in a large crystal. That near the conduction-band bottom, and at so high a charge, (−1/−2) may not lie in the gap at all, given the error of the correction for the cell's size.", "The search can miss holes that are trapped on separate anions, and the hybrid was given a further start for them only where its notes say so, on one choice of atoms. So a state with several holes may lie lower than any here, by some tenths of an eV or more, which would move or add levels on the valence band's side."]}, "run_times": ["HSE06 single point, with a search for lower states, in our DFT code (54 atoms): 248 s on 8 vCPUs (AMD EPYC).", "HSE06 relaxation, with a search for lower states, in our DFT code (54 atoms): 422 s on 8 vCPUs (Intel Xeon).", "HSE06 band edges of the host in our DFT code, 2 runs (6 atoms): 7 to 14 s each on 16 vCPUs (AMD EPYC, Intel Xeon).", "HSE06 relaxation of the host's own cell in our DFT code (6 atoms): 13 s on 8 vCPUs (AMD EPYC).", "HSE06 relaxation, with a search for lower states, in our DFT code, 6 runs (55 atoms): 13 to 29 s each on one H200.", "DD-RSH-CAM single point, with a search for lower states, in our DFT code (54 atoms): 315 s on 8 vCPUs (AMD EPYC).", "DD-RSH-CAM relaxation, with a search for lower states, in our DFT code (54 atoms): 523 s on 8 vCPUs (Intel Xeon).", "DD-RSH-CAM band edges of the host in our DFT code, 2 runs (6 atoms): 8 to 22 s each on 16 vCPUs (AMD EPYC, Intel Xeon).", "DD-RSH-CAM relaxation of the host's own cell in our DFT code (6 atoms): 11 s on 8 vCPUs (AMD EPYC).", "DD-RSH-CAM relaxation, with a search for lower states, in our DFT code, 6 runs (55 atoms): 21 to 42 s each on one H200.", "HSE06 single point, with a search for lower states, in our DFT code (55 atoms): 11 s on one H200.", "DD-RSH-CAM single point, with a search for lower states, in our DFT code (55 atoms): 24 s on one H100.", "HSE06 single point of a reference in our DFT code (4 atoms): 16 s on 8 vCPUs (AMD EPYC).", "r²SCAN+rVV10 single point, with a search for lower states, in our DFT code, 4 runs (54 to 55 atoms): 56 to 77 s each on 8 vCPUs (AMD EPYC).", "r²SCAN+rVV10 single point of a reference in our DFT code (4 atoms): 10 s on 8 vCPUs (Intel Xeon).", "G₀W₀ of the host in our DFT code (6 atoms): 5 s on 32 vCPUs (AMD EPYC).", "G₀W₀ of a doped supercell in our DFT code, 2 runs (55 atoms): 79 to 82 s each on 16 vCPUs (Intel Xeon)."]}